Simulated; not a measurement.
{"formula": "TaPd6Pt", "space_group": "I4/mmm", "property": "plasma frequency and Fermi velocity", "method": {"name": "r²SCAN", "program": "The DFT code and BoltzTraP2 26.3.1", "known_error": "In our tests on 28 metals, its plasma frequencies missed the measured ones by 13% in the median and were mostly too high, most of all in the magnets Fe and FeSn, at 1.7 and 2.6 times the measured."}, "notes": ["BoltzTraP2 interpolated the bands from 1066 irreducible k-points. The sums over the Fermi surface are at 300 K, without spin–orbit coupling. The plasma frequency is Drude's, unscreened. All electrons are taken to have one mean free path λ, which isn't calculated. Correlations that make electrons heavier are left out."], "structure": {"cell": {"a": 3.949, "c": 15.559}, "sites": [["Ta", "2a", 0, 0, 0], ["Pd", "4e", 0, 0, 0.2519], ["Pd", "8g", 0, 0.5, 0.1217], ["Pt", "2b", 0, 0, 0.5]], "relaxed_in": "r²SCAN", "starting_structure": "a calculated one from the Alexandria database"}, "values": {"plasma_frequency_eV": 3.71, "rms_fermi_velocity_1e5_m_per_s": 4.64, "resistivity_times_mean_free_path_1e-16_ohm_m2": 18.1, "lowest_plasma_frequency_eV": 3.38, "highest_plasma_frequency_eV": 3.86, "resistivity_times_mean_free_path_along_best_axis_1e-16_ohm_m2": 16.7, "resistivity_times_mean_free_path_along_worst_axis_1e-16_ohm_m2": 21.9}, "ground_state": {"method": "r²SCAN", "program": "dft", "energy_above_hull_meV_per_atom": 16, "magnetic_order": "none"}, "notes_on_the_results": {"notes": ["The plasma frequency is 3.86 eV in the ab plane and 3.38 along c, with a root mean square of 3.71. On their own k-mesh, these sums have 0.37 states per eV and atom at the Fermi level.", "The resistivity times λ is 16.7 × 10⁻¹⁶ Ω m² in the ab plane and 21.9 along c, with a harmonic mean of 18.1."]}, "run_times": {"this_property": ["r²SCAN single point with band energies, 2 runs (8 atoms, 400 k-points): 14 s (bands at 65 k-points) and 26 s (bands at 161 k-points) on 4 vCPUs (AMD EPYC).", "r²SCAN single point with band energies, 5 runs (8 atoms, 400 k-points): from 9 s (bands at 320 k-points) to 20 s (bands at 1,066 k-points) on 16 vCPUs (AMD EPYC), summing to 73 s.", "BoltzTraP2, band interpolation and Boltzmann transport, 4 runs (8 atoms, 8 bands): from 5 s (65 irreducible k-points) to 12 s (1,066 irreducible k-points) on 4 vCPUs (AMD EPYC), summing to 30 s.", "Together these used 24 vCPU-minutes."]}}